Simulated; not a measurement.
{"formula": "BN", "space_group": "F-43m", "property": "a dopant's or impurity's charge states, levels and formation energy", "of": {"defect": "interstitial Mn"}, "series": ["Guests between the atoms in BN (F-43m)", "Mn between the atoms in different crystals"], "results": {"r²SCAN": {"method": {"name": "r²SCAN supercell at one k-point, searched from several starting structures in PBEsol, corrected for its size, and set against HSE06's band edges, with the energies of the states that are stable or nearly so from a larger supercell of 280 atoms", "program": "VASP 6.6.1 for the supercells and the alignment of the band edges, and our DFT code for the host's permittivities, gap in HSE06 and competing phases, with our own scripts for the search, the relaxations and the size correction", "known_error": "As it's run here, against 10 measured levels of interstitials (all in Si or Ge), this method was 0.08 eV off on average, or 7% of the gap (18% at worst), where guessing mid-gap is 27% off. Any that it didn't find in the gap (2) count as at its edge. That passed our mark. The tests of the method as it's run here weren't blind: the calculation, and our rules for which values count, were refined after results on those cases had been seen, though nothing was fitted to them. Formation energies were checked only for 8 interstitial 3d metals in Si, and were 0.43 eV (16%) from measured ones on average, and mostly too low.", "formation_energies": "They are VASP's, all lowered by 0.21 eV, which is our DFT code's difference from it on single points at a charge of +1, each with its own elements. That is because VASP's PAW files here are lighter."}, "values": {"host_band_gap_in_HSE06_eV": 5.79, "stable_charges": [2, 1, 0, -1], "transition_levels": [{"charges": "+2/+1", "above_valence_band_eV": 1.08, "below_conduction_band_eV": 4.71}, {"charges": "+1/0", "above_valence_band_eV": 4.87, "below_conduction_band_eV": 0.92}, {"charges": "0/-1", "above_valence_band_eV": 5.11, "below_conduction_band_eV": 0.68}], "formation_energy_with_fermi_level_at_valence_band_top_eV": {"+3": 8.41, "+2": 8.05, "+1": 9.13, "0": 14.01, "-1": 19.11, "-2": 25.34}, "formation_energy_with_fermi_level_in_mid_gap_eV": 12.03, "growth_for_these_energies": {"favours_the_defect": "most", "chemical_potentials_from_elements_at_0_K_eV": {"Mn": -0.11}, "in_equilibrium_with": ["solid Mn₄N from the Materials Project", "solid MnB from the Materials Project"]}, "unpaired_electrons": {"+2": 1, "+1": 0, "0": 1, "-1": 0}, "capture_of_a_carrier": {"charge_before": 2, "captures": "electron", "zero_phonon_line_eV": 4.71, "relaxation_energy_eV": 0.76, "mean_phonon_energy_meV": 99, "huang_rhys_factor": null, "classical_barrier_to_nonradiative_capture_eV": 5.08, "emission_peak_if_radiative_eV": 3.94, "emission_width_at_300_K_eV": 0.66}}, "bader_charges": {"method": "Bader's partition of r²SCAN's density in our DFT code, on VASP's structures and spins, in units of e. They are usually much smaller than formal charges.", "by_the_cell's_charge": {"+2": {"guest": 0.85, "nearest_neighbours": [{"element": "B", "count": 4, "mean_charge": 2.12, "in_the_perfect_crystal": 2.26}, {"element": "N", "count": 6, "mean_charge": -2.06, "in_the_perfect_crystal": -2.26}]}, "+1": {"guest": 0.56, "nearest_neighbours": [{"element": "B", "count": 4, "mean_charge": 2.08, "in_the_perfect_crystal": 2.26}, {"element": "N", "count": 6, "mean_charge": -2.11, "in_the_perfect_crystal": -2.26}]}, "0": {"guest": 0.53, "nearest_neighbours": [{"element": "B", "count": 4, "mean_charge": 2.0, "in_the_perfect_crystal": 2.26}, {"element": "N", "count": 6, "mean_charge": -2.17, "in_the_perfect_crystal": -2.26}]}, "−1": {"guest": 0.66, "nearest_neighbours": [{"element": "B", "count": 4, "mean_charge": 1.85, "in_the_perfect_crystal": 2.26}, {"element": "N", "count": 6, "mean_charge": -2.14, "in_the_perfect_crystal": -2.26}]}}}, "second_code": {"method": "Our DFT code repeated the stable states in r²SCAN as single points on VASP's structures and spins, with its own PAW files and its own energies of the elements. It then searched each for a lower electronic state, with the spin free and the atoms held. The structures, the band edges, any change in a larger supercell and any hydrogen-like estimate are taken from the first calculation, so those aren't checked.", "levels_above_valence_band": {"(+2/+1)": {"VASP_eV": 1.08, "dft_eV": 1.08, "difference_as_percent_of_the_gap": 0.0}, "(+1/0)": {"VASP_eV": 4.87, "dft_eV": 4.83, "difference_as_percent_of_the_gap": -0.8}, "(0/−1)": {"VASP_eV": 5.11, "dft_eV": 5.12, "difference_as_percent_of_the_gap": 0.3}}, "formation_energy_from_the_elements_in_mid_gap": {"VASP_eV": 12.12, "dft_eV": 11.92, "difference_as_percent": -1.7}, "search_by_charge": {"+2": "It found no state more than 0.05 eV lower.", "+1": "It found no state more than 0.05 eV lower.", "0": "It found no state more than 0.05 eV lower.", "−1": "It found no state more than 0.05 eV lower."}}, "g0w0": {"method": "Our DFT code ran G₀W₀ from r²SCAN, without spin–orbit coupling, on the host's own cell, with a k-mesh of 6×6×6, and on the defect's closed shells, with the supercell's 128 sites and one k-point. A closed shell's quasiparticle gives the level with the atoms held, and our own code corrects that for the cell's size, taking its charge as a point. VASP's energy of the relaxation that follows is added where an electron leaves, and subtracted where one arrives. A level that takes several electrons at once is the mean of its steps. These levels weren't converged in the cell's size or checked against measurements, and a d or f level can depend strongly on the functional from which G₀W₀ starts.", "host's_gap_eV": 6.64, "levels": {"(+2/+1)": {"r²SCAN's_level_as_percent_of_HSE06's_gap": 19, "G₀W₀'s_level_above_its_valence_band_eV": 1.39, "as_percent_of_its_gap": 21, "steps": [{"from_charge": 1, "to_charge": 2, "G₀W₀'s_level_with_the_atoms_held_eV": 0.67, "r²SCAN's_relaxation_energy_eV": 0.69, "change_in_a_larger_supercell_eV": 0.03}]}, "(+1/0)": {"r²SCAN's_level_as_percent_of_HSE06's_gap": 84, "G₀W₀'s_level_above_its_valence_band_eV": 5.22, "as_percent_of_its_gap": 79, "steps": [{"from_charge": 1, "to_charge": 0, "G₀W₀'s_level_with_the_atoms_held_eV": 5.82, "r²SCAN's_relaxation_energy_eV": 0.52, "change_in_a_larger_supercell_eV": -0.08}]}, "(0/−1)": {"r²SCAN's_level_as_percent_of_HSE06's_gap": 88, "G₀W₀'s_level_above_its_valence_band_eV": 5.4, "as_percent_of_its_gap": 81, "steps": [{"from_charge": -1, "to_charge": 0, "G₀W₀'s_level_with_the_atoms_held_eV": 3.28, "r²SCAN's_relaxation_energy_eV": 2.17, "change_in_a_larger_supercell_eV": -0.05}]}}}}, "HSE06": {"method": {"name": "HSE06 supercell at one k-point, with the atoms relaxed from where r²SCAN left them after a search in PBEsol, and corrected for its size, with r²SCAN's changes of energy in a larger supercell of 280 atoms", "program": "Our DFT code, after the semilocal runs in VASP 6.6.1, with our own scripts for the search, the relaxations and the size correction", "known_error": "As it's run here, against 9 measured levels of interstitials (all in Si or Ge), this method was 0.13 eV off on average, or 12% of the gap (28% at worst), where guessing mid-gap is 26% off. Any that it didn't find in the gap (2) count as at its edge. That missed our pass mark, since it lacked over a fifth of the levels. It gave no value for 1 more. The tests of the method as it's run here weren't blind: the calculation, and our rules for which values count, were refined after results on those cases had been seen, though nothing was fitted to them."}, "values": {"host_band_gap_eV": 5.79, "stable_charges": [2, 1, 0, -1], "transition_levels": [{"charges": "+2/+1", "above_valence_band_eV": 0.88, "below_conduction_band_eV": 4.91}, {"charges": "+1/0", "above_valence_band_eV": 4.77, "below_conduction_band_eV": 1.02}, {"charges": "0/-1", "above_valence_band_eV": 4.99, "below_conduction_band_eV": 0.8}], "capture_of_a_carrier": {"charge_before": 0, "captures": "hole", "zero_phonon_line_eV": 4.77, "relaxation_energy_eV": 0.68, "mean_phonon_energy_meV": 115, "huang_rhys_factor": 6.0, "classical_barrier_to_nonradiative_capture_eV": 6.11, "emission_peak_if_radiative_eV": 4.08, "emission_width_at_300_K_eV": 0.67}}}, "DD-RSH-CAM": {"method": {"name": "DD-RSH-CAM supercell at one k-point, with the atoms relaxed from where r²SCAN left them after a search in PBEsol, and corrected for its size, with r²SCAN's changes of energy in a larger supercell of 280 atoms", "program": "Our DFT code, after the semilocal runs in VASP 6.6.1, with our own scripts for the search, the relaxations and the size correction", "known_error": "As it's run here, against 9 measured levels of interstitials (all in Si or Ge), this method was 0.23 eV off on average, or 20% of the gap (54% at worst), and mostly too high, where guessing mid-gap is 26% off. Any that it didn't find in the gap (2) count as at its edge. That missed our pass mark, since it lacked over a fifth of the levels. It gave no value for 1 more. The tests of the method as it's run here weren't blind: the calculation, and our rules for which values count, were refined after results on those cases had been seen, though nothing was fitted to them."}, "values": {"host_band_gap_eV": 6.54, "stable_charges": [2, 1, -1], "further_charges_may_be_stable": true, "transition_levels": [{"charges": "+2/+1", "above_valence_band_eV": 1.55, "below_conduction_band_eV": 4.99}, {"charges": "+1/-1", "above_valence_band_eV": 5.4, "below_conduction_band_eV": 1.14}], "capture_of_a_carrier": {"charge_before": 2, "captures": "electron", "zero_phonon_line_eV": 4.99, "relaxation_energy_eV": 0.66, "mean_phonon_energy_meV": 133, "huang_rhys_factor": 5.0, "classical_barrier_to_nonradiative_capture_eV": 7.05, "emission_peak_if_radiative_eV": 4.32, "emission_width_at_300_K_eV": 0.7}}}}, "agreement": "The functionals r²SCAN, HSE06 and DD-RSH-CAM agree that this defect can turn positive (a donor level) or negative (an acceptor level), but not on its charges: in r²SCAN and HSE06 it is stable at a charge of +2, +1, 0 and −1; in DD-RSH-CAM at +2, +1 and −1. A level counts here however deep it is, and needn't dope the crystal. Further charges may be stable in DD-RSH-CAM. Of the levels that can be compared, (+2/+1) differs most: r²SCAN, HSE06 and DD-RSH-CAM put it 19%, 15% and 24% of the way up their gaps, and differ by 9% of the gap. These results aren't independent: the hybrids start from r²SCAN's structures and spins, or from each other's, and try no other charge, and r²SCAN takes HSE06's band edges.", "formation_energy_from_the_elements_in_mid_gap": {"about": "The guest comes from its element at 0 K, and any atom that it replaces returns to its own, so no compound limits their chemical potentials. The Fermi level is in the middle of HSE06's gap, and each method has its own lowest charge there. The elements have r²SCAN's structures and magnetic orders in each method, but for weak moments and moves worth under 0.05 eV, and any change that r²SCAN found in a larger supercell is added in each. Unless it's noted otherwise, the r²SCAN and rev-vdW-DF2 values are VASP's, shifted by our DFT code's difference from it on single points in r²SCAN. The HSE06 value comes from the same code and supercells as its levels, with no dispersion forces. The rev-vdW-DF2 value comes from single points in VASP on r²SCAN's structures and spins, at each charge within 0.5 eV of the lowest in r²SCAN. HSE06's and rev-vdW-DF2's formation energies haven't been checked against measurements. HSE06's value rests on elemental Mn, and a hybrid is poorly suited to a magnetic metal. The shift of VASP's values is 0.21 eV downwards.", "r²SCAN": {"program": "VASP, shifted towards our DFT code", "charge": 1, "energy_eV": 11.92}, "HSE06": {"program": "our DFT code", "charge": 1, "energy_eV": 12.02, "by_charge_with_fermi_level_at_valence_band_top_eV": {"+2": 8.25, "+1": 9.12, "0": 13.89, "−1": 18.88}}, "rev-vdW-DF2": {"program": "VASP, shifted towards our DFT code", "charge": 1, "energy_eV": 11.67}, "agreement": {"on_the_sign": "they agree", "spread_eV": 0.35, "spread_as_percent_of_the_mean_size": 3}}, "explaining_quantities": {"about": "These are for the first supercell, and the charges that came out stable, except those whose energy is only an estimate. Each functional relaxes from the last one's structure, and stops once it's predicted to gain under 8 meV more (16 in r²SCAN, after its first step), so distances may be a few hundredths of an Å off its own minimum, or still the last one's. One k-point can split bonds that should be equal, by as much as 6% for a soft centre in a narrow gap, and so a splitting of that size doesn't show a real distortion. A guest's move off its site may be false too. Orbitals are Kohn–Sham ones at the supercell's one k-point, which misses the band edges, and count from that functional's own valence-band top with no correction for the cell's charge, so they aren't transition levels. The nearest atoms needn't all be bonded.", "host_band_edges_on_r²SCAN's_structure_with_the_mean_potentials_aligned": {"r²SCAN": {"valence_band_top_eV": 0.0, "conduction_band_bottom_eV": 4.98}, "HSE06": {"valence_band_top_eV": -0.7, "conduction_band_bottom_eV": 5.09}}, "host_static_permittivity_in_r²SCAN_principal_values": [6.9, 6.9, 6.9], "r²SCAN": {"moments_and_shares": "within VASP's atomic spheres", "by_charge": {"+2": {"nearest_atoms_Å": {"B": [1.81, 1.81, 1.81, 1.85], "N": [1.87, 1.88, 1.88, 1.95, 1.95, 1.95]}, "largest_move_of_a_host_atom_Å": 0.34, "the_cell's_moment_μB": 1, "moment_on_the_guest_μB": 0.74, "highest_filled_orbital": {"eV": 0.0, "percent_on_the_guest": 62}, "lowest_empty_orbital": {"eV": 1.5, "percent_on_the_guest": 69}}, "+1": {"nearest_atoms_Å": {"B": [1.78, 1.79, 1.8, 1.81], "N": [1.91, 1.92, 1.93, 1.94, 1.95, 1.95]}, "largest_move_of_a_host_atom_Å": 0.38, "the_cell's_moment_μB": 0, "highest_filled_orbital": {"eV": 0.94, "percent_on_the_guest": 65}, "lowest_empty_orbital": {"eV": 4.73, "percent_on_the_guest": 67}}, "0": {"nearest_atoms_Å": {"B": [1.78, 1.79, 1.79, 1.86], "N": [1.9, 1.9, 1.92, 1.96, 2.05, 2.05]}, "largest_move_of_a_host_atom_Å": 0.47, "the_cell's_moment_μB": 1, "moment_on_the_guest_μB": 0.68, "highest_filled_orbital": {"eV": 4.34, "percent_on_the_guest": 67}, "lowest_empty_orbital": {"eV": 5.3, "percent_on_the_guest": 69}}, "-1": {"nearest_atoms_Å": {"B": [1.81, 1.82, 1.87, 1.89], "N": [1.89, 1.92, 1.94, 1.95, 1.96, 1.98]}, "largest_move_of_a_host_atom_Å": 0.66, "the_cell's_moment_μB": 0, "highest_filled_orbital": {"eV": 2.44, "percent_on_the_guest": 18}, "lowest_empty_orbital": {"eV": 5.33, "percent_on_the_guest": 67}}}}, "HSE06": {"moments_and_shares": "Hirshfeld's and Voronoi's, in our DFT code", "by_charge": {"+2": {"nearest_atoms_Å": {"B": [1.81, 1.81, 1.81, 1.85], "N": [1.87, 1.87, 1.87, 1.93, 1.93, 1.93]}, "largest_move_of_a_host_atom_Å": 0.34, "the_cell's_moment_μB": 1, "moment_on_the_guest_μB": 0.73, "highest_filled_orbital": {"eV": -0.21, "percent_on_the_guest": 7}, "lowest_empty_orbital": {"eV": 2.83, "percent_on_the_guest": 55}}, "+1": {"nearest_atoms_Å": {"B": [1.78, 1.79, 1.8, 1.81], "N": [1.9, 1.91, 1.92, 1.93, 1.94, 1.94]}, "largest_move_of_a_host_atom_Å": 0.38, "the_cell's_moment_μB": 0, "highest_filled_orbital": {"eV": 0.71, "percent_on_the_guest": 50}, "lowest_empty_orbital": {"eV": 5.89, "percent_on_the_guest": 19}}, "0": {"nearest_atoms_Å": {"B": [1.78, 1.78, 1.78, 1.86], "N": [1.9, 1.9, 1.91, 1.95, 2.05, 2.05]}, "largest_move_of_a_host_atom_Å": 0.48, "the_cell's_moment_μB": 1, "moment_on_the_guest_μB": 0.76, "highest_filled_orbital": {"eV": 3.98, "percent_on_the_guest": 54}, "lowest_empty_orbital": {"eV": 6.29, "percent_on_the_guest": 6}}, "-1": {"nearest_atoms_Å": {"B": [1.81, 1.81, 1.87, 1.89], "N": [1.89, 1.91, 1.94, 1.95, 1.95, 1.97]}, "largest_move_of_a_host_atom_Å": 0.67, "the_cell's_moment_μB": 0, "highest_filled_orbital": {"eV": 2.48, "percent_on_the_guest": 7}, "lowest_empty_orbital": {"eV": 6.43, "percent_on_the_guest": 10}}}}, "DD-RSH-CAM": {"moments_and_shares": "Hirshfeld's and Voronoi's, in our DFT code", "by_charge": {"+2": {"nearest_atoms_Å": {"B": [1.79, 1.79, 1.79, 1.84], "N": [1.88, 1.88, 1.88, 1.91, 1.91, 1.92]}, "largest_move_of_a_host_atom_Å": 0.29, "the_cell's_moment_μB": 1, "moment_on_the_guest_μB": 0.78, "highest_filled_orbital": {"eV": -0.33, "percent_on_the_guest": 1}, "lowest_empty_orbital": {"eV": 4.21, "percent_on_the_guest": 54}}, "+1": {"nearest_atoms_Å": {"B": [1.78, 1.79, 1.8, 1.8], "N": [1.9, 1.91, 1.92, 1.93, 1.94, 1.94]}, "largest_move_of_a_host_atom_Å": 0.37, "the_cell's_moment_μB": 0, "highest_filled_orbital": {"eV": 0.44, "percent_on_the_guest": 48}, "lowest_empty_orbital": {"eV": 6.84, "percent_on_the_guest": 6}}, "-1": {"nearest_atoms_Å": {"B": [1.81, 1.81, 1.86, 1.89], "N": [1.89, 1.91, 1.94, 1.95, 1.95, 1.97]}, "largest_move_of_a_host_atom_Å": 0.68, "the_cell's_moment_μB": 0, "highest_filled_orbital": {"eV": 2.52, "percent_on_the_guest": 5}, "lowest_empty_orbital": {"eV": 7.3, "percent_on_the_guest": 3}}}}}, "structure": {"host": {"relaxed_in": "r²SCAN", "relaxed_by": "our DFT code", "cell": {"a": 3.61}, "sites": [["B", "4a", 0, 0, 0], ["N", "4c", 0.25, 0.25, 0.25]], "starting_structure": "a measured one from the Crystallography Open Database"}, "defect_in_r²SCAN": {"supercell_vectors_Å": [[-7.219, 0.0, 7.219], [0.0, 7.219, 7.219], [-7.219, 7.219, 0.0]], "the_16_nearest_atoms_from_the_guest_by_charge_Å": {"+2": [["B", -1.15, 0.78, -1.16], ["B", 0.78, -1.15, -1.16], ["B", -1.16, -1.16, 0.77], ["B", 1.07, 1.07, 1.07], ["N", 0.09, 0.09, 1.87], ["N", 0.08, 1.87, 0.08], ["N", 1.87, 0.09, 0.08], ["N", -1.94, -0.08, -0.08], ["N", -0.08, -1.94, -0.08], ["N", -0.07, -0.07, -1.94], ["B", -0.92, 0.9, 2.7], ["B", 0.9, -0.92, 2.7], ["B", 0.9, 2.7, -0.92], ["B", 2.7, 0.9, -0.92], ["B", -0.92, 2.7, 0.9], ["B", 2.7, -0.92, 0.9]], "+1": [["B", 1.09, -0.91, -1.07], ["B", -0.8, 1.14, -1.13], ["B", 1.12, 0.87, 1.11], ["B", -1.13, -1.17, 0.79], ["N", -1.91, -0.14, 0.03], ["N", 0.16, 0.07, 1.91], ["N", 0.0, 1.93, -0.13], ["N", -0.05, -1.94, -0.01], ["N", 0.07, 0.02, -1.95], ["N", 1.95, -0.02, -0.03], ["B", -2.69, 0.86, 0.88], ["B", -0.84, 0.91, 2.69], ["B", -0.88, 2.72, 0.85], ["B", 0.97, -0.93, 2.71], ["B", -2.71, -0.95, -0.96], ["B", 0.93, -2.75, 0.88]], "0": [["B", -1.12, -1.12, 0.8], ["B", -0.66, 1.24, -1.11], ["B", 1.24, -0.66, -1.11], ["B", 1.1, 1.1, 1.02], ["N", -0.07, -1.89, 0.07], ["N", -1.9, -0.07, 0.07], ["N", 0.22, 0.22, 1.9], ["N", 0.15, 0.15, -1.94], ["N", 2.04, 0.16, -0.05], ["N", 0.16, 2.04, -0.05], ["B", 0.96, -2.62, 0.89], ["B", -2.62, 0.97, 0.89], ["B", -0.83, -2.65, -0.94], ["B", -2.65, -0.83, -0.94], ["B", -0.8, -0.8, -2.74], ["B", 1.03, -0.77, 2.69]], "-1": [["B", -0.85, 1.09, -1.17], ["B", 1.06, -1.17, -0.91], ["B", -1.15, -0.98, 1.09], ["B", 1.36, 0.5, 1.21], ["N", -0.09, 1.88, -0.18], ["N", -0.24, -0.16, 1.89], ["N", -1.93, -0.15, 0.07], ["N", 1.95, -0.14, -0.1], ["N", -0.04, 0.02, -1.95], ["N", 0.07, -1.98, -0.07], ["B", 1.15, -0.66, 2.35], ["B", -0.92, 2.63, 0.83], ["B", 0.9, 2.66, -0.96], ["B", -0.97, 0.82, 2.7], ["B", -2.75, 0.82, 0.89], ["B", 2.73, 0.83, -0.97]]}}}, "notes": {"on all the methods": ["Charges from +3 to −3 were calculated, in a supercell of 128 atoms whose images lie 10.2 Å apart. There, at one mean-value k-point, away from Γ, VASP relaxed 189 defect structures with PBEsol, and then, with r²SCAN, the best at each charge that the defect held. A relaxation stops, often at its first step in the second functional, once it is predicted to gain under 4 meV more in the first or 8 meV in the second (16 after its first step), and that gain is counted. One that runs out of steps may have up to 50 meV left. The size correction (after Kumagai and Oba) uses a static permittivity of 6.9. Of the structures in PBEsol, 144 began from random places, at charges of +3, +2, +1, 0, −1 and −2. An earlier best structure at each such charge was also relaxed further in PBEsol, towards a tolerance of 0.2 meV. Where PBEsol left other forms near the best there, the lowest few were relaxed in r²SCAN too. Last, five in PBEsol began from the best structure of a nearby charge. That stage found no clearly lower state that is counted. Since the first supercell's size can decide between close structures, one more of them, at a charge of −1, was relaxed in r²SCAN in a larger one too. No clearly lower state came of that.", "Only its likeliest places and some random ones were calculated, so a lower one may have been missed.", "A guest that takes a host atom's site, and leaves that atom between the others, can count as this defect too, but the search often misses such forms. The values aren't compared with those of the two as separate defects, which may cost less.", "Only the nearest neighbours are listed, so longer bonds may be left out.", "Every value leaves out spin–orbit coupling, which in r²SCAN hardly changes the host's gap.", "The host was relaxed with its symmetry kept. On a coarser k-mesh that both codes took, VASP's gap with the supercell's PAW files differs from our DFT code's in HSE06 by −0.008 eV (−0.1%), and in DD-RSH-CAM by −0.005 eV (−0.1%).", "DD-RSH-CAM's share of exact exchange comes from the electronic permittivity in r²SCAN, and wasn't made self-consistent. Fitted to the screening in the random-phase approximation on r²SCAN's bands, its inverse range is 1.65 Å⁻¹.", "The search can still miss a lower structure. In 91 settled defects of a random sample, twelve further random starting structures at each charge that they held lowered the least energy at some Fermi level by over 0.1 eV in 11, in r²SCAN's first supercell. The median of those falls was 0.4 eV (17% of the gap), and the largest 1.9 eV. Counting unstable charges too, 27 of 424 states fell by over 0.1 eV. This record's search had one more round than was tested there, and how often that still misses a structure wasn't measured.", "To scale any error here, 0.1 eV is 1.7% of this crystal's gap in HSE06. The tests and other runs of ours that the methods' notes cite mostly used earlier builds of the programs."], "on r²SCAN": ["Aligned by the mean electrostatic potential, HSE06's valence-band top lies 0.70 eV below r²SCAN's, and its conduction-band bottom 0.11 eV above r²SCAN's, whose gap is 4.98 eV with the supercell's settings. Unless it is said below, a deep level stays put while those edges move, so its depth changes by that edge's shift.", "With r²SCAN, VASP also relaxed the states that are stable or nearly so in a larger supercell, of 280 atoms whose images lie 13.0 Å apart, and corrected them likewise. That changed their energies by −0.20 eV at +2, −0.17 eV at +1, −0.25 eV at 0 and −0.30 eV at −1. The results include those changes, while the structures and the relaxation that follows a capture are the first cell's. Any other charge takes the change of the nearest one that was repeated. Counting from the valence-band top, the first cell alone gave (+2/+1) at 1.05 eV; (+1/0) at 4.95 eV; (0/−1) at 5.16 eV. A still larger cell might move the formation energy by up to as much again, either way.", "At a charge of +2, with one unpaired electron and 65% of the atoms' spin on one Mn, it has 4 B at 1.81 to 1.85 Å and 6 N at 1.87 to 1.95 Å. At a charge of +1, it has 4 B at 1.79 Å and 6 N at 1.91 to 1.95 Å. At a charge of 0, with one unpaired electron and 73% of the atoms' spin on one Mn, it has 4 B at 1.78 to 1.86 Å and 6 N at 1.90 to 2.05 Å. At a charge of −1, it has 4 B at 1.81 to 1.89 Å and 6 N at 1.89 to 1.98 Å.", "From its element at 0 K, whatever else that would form, it costs 0.11 eV less.", "At a charge of +2 the defect can capture an electron from the conduction-band bottom, which frees 4.71 eV. The atoms then move, by 2.7 amu^½ Å in mass-weighted distance, and give 0.76 eV to phonons, so the emission peaks at 3.94 eV. Of that relaxation, 0.17 eV is the correction for the cell's size, mostly for the ions' polarisation beyond it. The motion and its forces are only those within the cell. By the forces that set off that motion, the phonons' mean energy is 99 meV. That makes the band 0.65 eV wide at half its height in the cold, and 0.66 eV at 300 K. The two states' parabolas cross 5.1 eV up, which is the classical barrier to capture without light. Any error in HSE06's gap passes into these energies. Stiff modes rule the phonons' mean energy, and far softer ones the atoms' motion, so that Huang–Rhys factor can't be trusted. This isn't the light of a transition within Mn's own d or f shells, which wasn't calculated. In our tests of an earlier version of this method in GaN, emission peaks were 0.15 to 0.9 eV too low, or 4 to 26% of its gap.", "Where Mn has a partly filled d or f shell, its levels are less sure, since r²SCAN misplaces such a shell.", "With the Fermi level at the valence-band top, the formation energy is 32.64 eV at a charge of −3. By these runs that charge is never stable, and in a larger cell the defect may not keep it.", "N₂ is taken as no richer than at 1000 K and 1 bar, and all else is at 0 K.", "The size correction reaches 3.3 eV in the first supercell, so the energy at a charge of +3 and +2 is less sure. The charge 0 is stable by only 0.12 eV, which is within this method's error, so it may not be stable at all. HSE06 often makes so wide a gap too narrow, by a few tenths of an eV or, in the widest, by over 2 eV, so levels may lie further from one edge or both than is given, and one just inside the true gap may be missed. The edges' error also passes into the formation energies of charged states, and of those with a shallow or localised carrier.", "The chemical potentials rest on energies at 0 K in r²SCAN, by our DFT code, of the elements, the host and any competing phases, each relaxed within its symmetry and searched for lower magnetic states in small cells. Those phases were picked from lists of known and predicted crystals by earlier calculations and learned potentials' estimates, so one may have been missed. Unmeasured cells that seem to be only the host with a little of the guest weren't counted."], "on HSE06": ["Our DFT code then relaxed the perfect cell and eight of the defect's structures in HSE06, on the same lattice. The perfect cell's atoms hardly moved. The valence-band top is the perfect cell's highest level, moved by HSE06's step from its k-point to the true top, and the gap of 5.8 eV is HSE06's by our DFT code.", "At each structure's end our DFT code searched for a lower electronic state, with the net spin free. The atoms were held in that search, so it can miss a state that is lower only once they have moved. For the states that count it found none more than 0.03 eV lower.", "With r²SCAN, VASP also relaxed the states that are stable or nearly so in a larger supercell, of 280 atoms whose images lie 13.0 Å apart, and corrected them likewise. That changed their energies by −0.20 eV at +2, −0.17 eV at +1, −0.25 eV at 0 and −0.30 eV at −1. HSE06 wasn't run in that cell, and its energies at those charges are given the same changes. Any other charge takes the change of the nearest one that was repeated.", "As the Fermi level rises through the gap, the defect's charge goes from +2 to +1, then 0, then −1. (+2/+1) lies 0.88 eV above the valence-band top and 4.91 eV below the conduction-band bottom. (+1/0) lies 4.77 eV above the valence-band top and 1.02 eV below the conduction-band bottom. (0/−1) lies 4.99 eV above the valence-band top and 0.80 eV below the conduction-band bottom.", "Counting from the valence-band top, the study from r²SCAN's energies, in the same gap, has (+2/+1) at 1.08 eV; (+1/0) at 4.87 eV; (0/−1) at 5.11 eV.", "At a charge of +2, with one unpaired electron and 73% of the atoms' spin on one Mn, it has 4 B at 1.81 to 1.85 Å and 6 N at 1.87 to 1.93 Å. At a charge of +1, it has 4 B at 1.80 Å and 6 N at 1.90 to 1.94 Å. At a charge of 0, with one unpaired electron and 75% of the atoms' spin on one Mn, it has 4 B at 1.78 to 1.86 Å and 6 N at 1.90 to 2.05 Å. At a charge of −1, it has 4 B at 1.81 to 1.89 Å and 6 N at 1.89 to 1.97 Å.", "The defect's own relaxation in HSE06 gained 0.02 eV at +3, 0.03 eV at +2, 0.02 eV at +1, 0.02 eV at 0, 0.01 eV at −1, 0.02 eV at −2 and 0.03 eV at −3.", "At a charge of 0 the defect can capture a hole from the valence-band top, which frees 4.77 eV. The atoms then move, by 1.7 amu^½ Å in mass-weighted distance, and give 0.68 eV to phonons, so the emission peaks at 4.08 eV. Of that relaxation, 0.17 eV is the correction for the cell's size, mostly for the ions' polarisation beyond it. The motion and its forces are only those within the cell. By the forces that set off that motion, the phonons' mean energy is 115 meV, and so the Huang–Rhys factor is 6.0. That makes the band 0.66 eV wide at half its height in the cold, and 0.67 eV at 300 K. The two states' parabolas cross 6.1 eV up, which is the classical barrier to capture without light. Any error in HSE06's gap passes into these energies. Stiff modes rule the phonons' mean energy, so the Huang–Rhys factor is a lower bound. This isn't the light of a transition within Mn's own d or f shells, which wasn't calculated. This hybrid's light, as it's calculated here, wasn't checked against measurement.", "Where Mn has a partly filled d or f shell, its levels are less sure, since its starting structures and spins come from semilocal functionals, and a hybrid too can misplace such a shell.", "The charge 0 is stable by only 0.11 eV, which is within this method's error, so it may not be stable at all. HSE06 often makes so wide a gap too narrow, by a few tenths of an eV or, in the widest, by over 2 eV, so levels may lie further from one edge or both than is given, and one just inside the true gap may be missed."], "on DD-RSH-CAM": ["Our DFT code then relaxed the perfect cell and eight of the defect's structures in DD-RSH-CAM, on the same lattice. The perfect cell's atoms hardly moved. The valence-band top is the perfect cell's highest level, moved by DD-RSH-CAM's step from its k-point to the true top, and the gap of 6.5 eV is DD-RSH-CAM's by our DFT code. DD-RSH-CAM's share of exact exchange falls from 100% at short range to 22% at long range, which is the inverse of the crystal's electronic permittivity, and is half way between at 0.3 Å.", "At each structure's end our DFT code searched for a lower electronic state, with the net spin free. The atoms were held in that search, so it can miss a state that is lower only once they have moved. For the states that count it found none more than 0.03 eV lower.", "With r²SCAN, VASP also relaxed the states that are stable or nearly so in a larger supercell, of 280 atoms whose images lie 13.0 Å apart, and corrected them likewise. That changed their energies by −0.20 eV at +2, −0.17 eV at +1, −0.25 eV at 0 and −0.30 eV at −1. DD-RSH-CAM wasn't run in that cell, and its energies at those charges are given the same changes. Any other charge takes the change of the nearest one that was repeated.", "As the Fermi level rises through the gap, the defect's charge goes from +2 to +1, then −1. (+2/+1) lies 1.55 eV above the valence-band top and 4.99 eV below the conduction-band bottom. (+1/−1) lies 5.40 eV above the valence-band top and 1.14 eV below the conduction-band bottom. It takes more than one electron at once, but there the charge 0 lies 0.04 eV higher, so near that a negative U isn't shown.", "Counting from the valence-band top, the study from r²SCAN's energies, in HSE06's gap of 5.8 eV, has (+2/+1) at 1.08 eV; (+1/0) at 4.87 eV; (0/−1) at 5.11 eV. That puts (+2/+1) 4.71 eV, (+1/0) 0.92 eV and (0/−1) 0.68 eV below HSE06's conduction-band bottom.", "At a charge of +2, with one unpaired electron and 79% of the atoms' spin on one Mn, it has 4 B at 1.79 to 1.84 Å and 6 N at 1.88 to 1.92 Å. At a charge of +1, it has 4 B at 1.79 Å and 6 N at 1.90 to 1.94 Å. At a charge of −1, it has 4 B at 1.81 to 1.89 Å and 6 N at 1.89 to 1.97 Å.", "The defect's own relaxation in DD-RSH-CAM gained 0.05 eV at +3, 0.14 eV at +2, 0.04 eV at +1, 0.04 eV at 0, 0.02 eV at −1, 0.04 eV at −2 and 0.05 eV at −3.", "At a charge of +2 the defect can capture an electron from the conduction-band bottom, which frees 4.99 eV. The atoms then move, by 1.6 amu^½ Å in mass-weighted distance, and give 0.66 eV to phonons, so the emission peaks at 4.32 eV. Of that relaxation, 0.18 eV is the correction for the cell's size, mostly for the ions' polarisation beyond it. The motion and its forces are only those within the cell. By the forces that set off that motion, the phonons' mean energy is 133 meV, and so the Huang–Rhys factor is 5.0. That makes the band 0.70 eV wide at half its height in the cold, and 0.70 eV at 300 K. The two states' parabolas cross 7.1 eV up, which is the classical barrier to capture without light. Any error in DD-RSH-CAM's gap passes into these energies. Stiff modes rule the phonons' mean energy, so the Huang–Rhys factor is a lower bound. This isn't the light of a transition within Mn's own d or f shells, which wasn't calculated. This hybrid's light, as it's calculated here, wasn't checked against measurement.", "Where Mn has a partly filled d or f shell, its levels are less sure, since its starting structures and spins come from semilocal functionals, and a hybrid too can misplace such a shell."]}, "run_times": ["HSE06 single point, with a search for lower states, in our DFT code, 2 runs (128 to 129 atoms): 95 to 197 s each on 8 vCPUs (AMD EPYC).", "HSE06 relaxation, with a search for lower states, in our DFT code, 9 runs (128 to 129 atoms): 89 to 7,702 s each on 8 vCPUs (AMD EPYC, Intel Xeon).", "HSE06 band edges of the host in our DFT code (2 atoms): 5 s on 16 vCPUs (AMD EPYC).", "DD-RSH-CAM single point, with a search for lower states, in our DFT code, 2 runs (128 to 129 atoms): 152 to 286 s each on 8 vCPUs (AMD EPYC, Intel Xeon).", "DD-RSH-CAM relaxation, with a search for lower states, in our DFT code, 10 runs (128 to 129 atoms): 183 to 5,595 s each on 8 vCPUs (AMD EPYC, Intel Xeon).", "DD-RSH-CAM band edges of the host in our DFT code (2 atoms): 8 s on 16 vCPUs (AMD EPYC).", "HSE06 single point of a reference in our DFT code (29 atoms): 1,140 s on 8 vCPUs (AMD EPYC).", "r²SCAN single point, with a search for lower states, in our DFT code, 5 runs (128 to 129 atoms): 75 to 175 s each on 8 vCPUs (AMD EPYC, Intel Xeon).", "r²SCAN single point of a reference in our DFT code (29 atoms): 81 s on 8 vCPUs (AMD EPYC).", "G₀W₀ of the host in our DFT code (2 atoms): 7 s on 16 vCPUs (AMD EPYC).", "G₀W₀ of a doped supercell in our DFT code, 2 runs (129 atoms): 64 to 65 s each on 16 vCPUs (Intel Xeon)."]}